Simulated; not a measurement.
{"title": "SiH₃* + H* → SiH₂* + H₂(g), at two neighbouring atoms of a step's edge (Si–SiH₃ and Si–H) on otherwise H-covered 4H-SiC(000-1) with bilayer steps", "sort": "elimination from an adsorbed fragment", "process": "epitaxy on 4H-SiC from the vapour, or its doping, pretreatment or contamination", "equation": "SiH₃* + H* → SiH₂* + H₂(g)", "surface": "H-covered 4H-SiC(000-1) with bilayer steps: the face that ends in C, with a strip of the top bilayer, four zigzag chains wide, that runs along ⟨11-20⟩ and repeats every eight. The slab is two atomic layers thinner between the strips. The site is at the edge that ends in atoms with one dangling bond each. At the other edge, a top atom of Si is bonded to the lower terrace, and one of C bears two H. The terraces are far narrower than an off-axis wafer's, and only one of the polytype's two sorts of bilayer is on top. Each dangling bond bears H, except at the reacting site. The site is two neighbouring atoms of a step's edge (Si and Si), of which the first bears SiH₃ and the second H. In the equation, * marks a group on the surface.", "series": [{"series": "elimination from an adsorbed fragment, as the face changes (reaction: SiH₃* + H* → SiH₂* + H₂(g); crystal: 4H-SiC; cover of the other sites: H)", "what_changes": "the face", "here": "(000-1) with bilayer steps, at two neighbouring atoms of a step's edge (Si–SiH₃ and Si–H)"}, {"series": "elimination from an adsorbed fragment, as the reaction changes (crystal: 4H-SiC; face: (000-1) with bilayer steps; cover of the other sites: H; site: two neighbouring atoms of a step's edge)", "what_changes": "the reaction", "here": "SiH₃* + H* → SiH₂* + H₂(g), at two neighbouring atoms of a step's edge (Si–SiH₃ and Si–H)"}, {"series": "elimination from an adsorbed fragment, as the site changes (reaction: SiH₃* + H* → SiH₂* + H₂(g); crystal: 4H-SiC; face: (000-1) with bilayer steps; cover of the other sites: H)", "what_changes": "the site", "here": "at two neighbouring atoms of a step's edge (Si–SiH₃ and Si–H)"}], "method": {"slab": "The slab has 6 atomic layers, and was built at the bulk's r²SCAN+rVV10 lattice constants. Its lowest two layers are held, as is the underside's ending of H. The top's reconstruction and cover were chosen, and weren't tested against others. For this record DFT relaxed all but the 96 held atoms of the slab's 235 (Si₈₁C₈₀H₇₄), in a periodic cell of 12.30 by 21.30 Å at 90° (2.62 nm²) that is 22.5 Å high.", "dft": "Plane-wave PAW DFT in our DFT code, with a cutoff of 510 eV (around which the plane waves fade out), the single k-point (0.25, 0.25), Gaussian smearing of 0.02 eV and a dipole correction. Each gas is one molecule in a box, at the same cutoff. Structures were converged on r²SCAN+rVV10's own forces, to 0.03 eV/Å unless a doubt says otherwise, by our optimiser, in which a learned potential only chooses the next point. Each energy is then a single point with a search for lower electronic states, magnetic ones included. The values in HSE06-D3(BJ), rev-vdW-DF2 and RPBE are such single points on r²SCAN+rVV10's structures, and not those methods' own minima or saddles. RPBE has no dispersion term, so can put a state that dispersion binds, as it does a large adsorbed molecule, far too high.", "search": "Paths were searched with the potential PET-MAD (PET-MAD-S 1.6, learned from r²SCAN without spin), with D3(BJ) added. From 6 choices of reacting atoms it relaxed 98 poses with the bonds half made, tried to climb from 5 of them to saddles, and drove the bonds from 10 other starts, and found 14 paths, repeats included. The choices were of these sorts: the group's H leaves with the other site's H; the group's H leaves with the other site's H, and its Si atom bonds to that site. 3 of the lowest paths were then tried in DFT. The record gives one that runs downhill from the gas if there is one, and otherwise the lowest, preferring those without side reactions. Each saddle has a negative curvature in DFT, and was followed down on both sides. A lower path, or another reaction altogether, may exist.", "clusters": "A value “on a cluster” is the slab's in HSE06-D3(BJ), plus the named method's less HSE06-D3(BJ)'s on C10H28Si9, which is cut from each structure around the reacting atoms, with H on its 18 cut bonds. A gas is its own cluster. Those runs are our DFT code's, all-electron and scalar-relativistic, with the functionals in x2c-TZVPPall with added diffuse functions, and with no counterpoise correction. Whatever the cluster leaves out, such as most of a molecule's binding by dispersion, stays the hybrid's. As a test of the cut, the change from r²SCAN+rVV10 to HSE06-D3(BJ) in the barrier differs by 0.05 eV between cluster and slab, or 2% of that value.", "zero_point_terms": "They are harmonic, from the vibrations of 12 atoms at and around the reacting bonds, with all the others held. Each is for r²SCAN+rVV10's own states, and needn't suit a method whose value is between others."}, "known_errors": ["This sort of step hasn't been checked against measurements. Where 17 of our saddles' energies from the gas were set against experiments, mostly for small molecules on silicon and metals, r²SCAN+rVV10 was off by 0.38 eV on average (70% of their mean size), and too low in 16. On the same structures the error was 0.30 eV (55%) in rev-vdW-DF2, 0.28 eV (51%) in RPBE.", "In 94 random steps of this kind, a second search with two to four times the tries found a path more than 0.1 eV lower, or one with no barrier, in 6, where barriers averaged 1.0 eV. Six slower ones hadn't ended, and neither search can find a mechanism that wasn't among its routes.", "On our structures, mostly of non-metals, VASP's single points repeated 133 of r²SCAN+rVV10's barriers to 0.008 eV on average (1% of their mean size), and 159 reaction energies to 0.012 eV (1%). A finer k-mesh moved such values by under 0.01 eV on average (under 1%), and by 0.17 eV at most.", "Energies are electronic ones, extrapolated to no smearing, with no zero-point, thermal or entropy terms and no spin–orbit coupling. They hold for this slab and coverage, and the slab's size wasn't varied for this case."], "reacting_bonds": {"site_and_mechanism": "the group's H leaves with the other site's H", "bonds_to_form": ["H233–H231"], "bonds_to_break": ["Si232–H233", "Si18–H231"]}, "outcome": "One saddle was found on the path.", "values": [{"quantity": "barrier", "definition": "The energy of the saddle less that of the surface before the step.", "eV": {"r²SCAN+rVV10": 3.23, "HSE06-D3(BJ)": 3.18, "rev-vdW-DF2": 2.99, "RPBE": 2.99, "ωB97M-V on a cluster": 3.31}, "agreement": "The slab's 3 methods with dispersion span 0.24 eV, or 7% of r²SCAN+rVV10's value.", "zero_point_term_to_add_eV": {"r²SCAN+rVV10": -0.14}}, {"quantity": "reverse barrier", "definition": "The energy of the saddle less that of the path's end.", "eV": {"r²SCAN+rVV10": 1.78, "HSE06-D3(BJ)": 1.75, "rev-vdW-DF2": 1.7, "RPBE": 1.82, "ωB97M-V on a cluster": 1.74}, "agreement": "The slab's 3 methods with dispersion span 0.08 eV, or 4% of r²SCAN+rVV10's value.", "zero_point_term_to_add_eV": {"r²SCAN+rVV10": -0.02}}, {"quantity": "reaction energy", "definition": "The energy of the products apart less that of the surface before the step. It's negative where the step releases energy. The surface after was relaxed from this path's end, and may not be in its lowest form.", "eV": {"r²SCAN+rVV10": 1.49, "HSE06-D3(BJ)": 1.51, "rev-vdW-DF2": 1.36, "RPBE": 1.15, "ωB97M-V on a cluster": 1.64}, "agreement": "The slab's 3 methods with dispersion agree on the sign, and span 0.15 eV, or 10% of r²SCAN+rVV10's value. RPBE, without dispersion, has the same sign as r²SCAN+rVV10.", "zero_point_term_to_add_eV": {"r²SCAN+rVV10": -0.17}}, {"quantity": "reaction energy before anything leaves", "definition": "The energy of the path's end less that of the surface before the step.", "eV": {"r²SCAN+rVV10": 1.44, "HSE06-D3(BJ)": 1.42, "rev-vdW-DF2": 1.29, "RPBE": 1.17, "ωB97M-V on a cluster": 1.57}, "agreement": "The slab's 3 methods with dispersion agree on the sign, and span 0.15 eV, or 10% of r²SCAN+rVV10's value. RPBE, without dispersion, has the same sign as r²SCAN+rVV10.", "zero_point_term_to_add_eV": {"r²SCAN+rVV10": -0.12}}, {"quantity": "desorption energy of what leaves", "definition": "The energy of the products apart less that of the path's end. It includes the surface's relaxation afterwards, and no barrier to it was searched for.", "eV": {"r²SCAN+rVV10": 0.05, "HSE06-D3(BJ)": 0.08, "rev-vdW-DF2": 0.07, "RPBE": -0.02, "ωB97M-V on a cluster": 0.07}, "agreement": "The slab's 3 methods with dispersion agree on the sign, and span 0.03 eV.", "zero_point_term_to_add_eV": {"r²SCAN+rVV10": -0.05}}], "rate_constants": {"about": "log₁₀ of rates in s⁻¹ over one saddle at one site, by harmonic transition-state theory. Each takes its method's energies, and r²SCAN+rVV10's quantum vibrations of the atoms that the zero-point terms cover, with those under 50 cm⁻¹ raised to that. The spread is that of the methods with dispersion. It isn't the whole error, since tunnelling, other paths, anharmonic motion and the other atoms' entropy are left out. None is given where a barrier is too low for the theory, or from a molecule that the method binds by under 3kT. They haven't been checked against measurements, and aren't rates of growth or etching.", "tables": [{"of": "From the surface before the step over the saddle.", "rates": [{"celsius": 1100, "log10_per_second": {"r²SCAN+rVV10": 2.7, "HSE06-D3(BJ)": 2.9, "rev-vdW-DF2": 3.6, "RPBE": 3.6, "ωB97M-V on a cluster": 2.4}, "spread_in_decades": 1.2}, {"celsius": 1350, "log10_per_second": {"r²SCAN+rVV10": 4.5, "HSE06-D3(BJ)": 4.7, "rev-vdW-DF2": 5.3, "RPBE": 5.2, "ωB97M-V on a cluster": 4.3}, "spread_in_decades": 1.0}, {"celsius": 1600, "log10_per_second": {"r²SCAN+rVV10": 5.9, "HSE06-D3(BJ)": 6.0, "rev-vdW-DF2": 6.5, "RPBE": 6.5, "ωB97M-V on a cluster": 5.6}, "spread_in_decades": 0.9}]}]}, "states": {"about": "All of these are r²SCAN+rVV10's, unless a key names another method. An atom's number is its place in the cell, and a bonded neighbour is any atom within about 1.3 times the sum of the covalent radii, which at a saddle can be a mere contact. Energies count from the surface before the step, with any arriving gas far away. An imaginary wavenumber is from DFT's curvature along a direction that the optimiser's model gave, so its size is a lower limit. Stiff vibrations are the harmonic ones above 1300 cm⁻¹, of the atoms around the reacting bonds alone. Bader's charges are left out where their basins were doubtful, and on a slab with covalent bonds between like atoms, where their signs can mislead. Löwdin's are on another scale, and are too positive by the electrons that their orbitals miss, as their mean shows. A slab's gap and edges are those of the whole thin slab at its k-points, surface states and underside included, so they aren't the material's own. Those points omit Γ, so they can overstate even the slab's gap, and serve only to compare states. Where a molecule has no bound empty level, its LUMO is a state of its box. The dipole is the whole cell's, and is positive where its positive end is on top.", "in_order": [{"state": "the surface before the step", "is": "a minimum", "energy_eV": 0.0, "lengths_Å": {"H233–H231": 4.6, "Si232–H233": 1.49, "Si18–H231": 1.49}, "stiff_vibrations_per_cm": [2150, 2158, 2197, 2200, 3005, 3008], "bonded_neighbours_Å": {"Si18": "H231 1.49, C1 1.86, C2 1.87, C46 1.88", "H231": "Si18 1.49", "Si232": "H235 1.49, H233 1.49, H234 1.50, Si19 2.38", "H233": "Si232 1.49"}, "loewdin_charges_e": {"Si18": 0.99, "H231": -0.14, "Si232": 0.31, "H233": -0.08, "mean of all atoms": 0.04}, "gap_eV": {"r²SCAN+rVV10": 3.28, "HSE06-D3(BJ)": 3.89}, "band_edges_from_the_vacuum_eV": {"r²SCAN+rVV10": {"highest_filled": -4.62, "lowest_empty": -1.34}, "HSE06-D3(BJ)": {"highest_filled": -5.03, "lowest_empty": -1.14}}, "dipole_e_Å": 2.36}, {"state": "the path's start", "is": "a minimum", "energy_eV": 0.0, "lengths_Å": {"H233–H231": 2.55, "Si232–H233": 1.49, "Si18–H231": 1.49}}, {"state": "the saddle", "is": "a saddle", "energy_eV": 3.23, "lengths_Å": {"H233–H231": 0.77, "Si232–H233": 2.73, "Si18–H231": 2.39}, "angles_deg": {"Si232–H233–H231": 173, "Si18–H231–H233": 80}, "imaginary_wavenumber_per_cm": 476, "stiff_vibrations_per_cm": [1986, 2026, 3034, 3035, 3782], "bonded_neighbours_Å": {"Si18": "C2 1.80, C46 1.81, C1 1.82", "H231": "H233 0.77", "Si232": "H234 1.52, H235 1.53, Si19 2.35", "H233": "H231 0.77"}, "loewdin_charges_e": {"Si18": 1.2, "H231": 0.0, "Si232": -0.29, "H233": 0.07, "mean of all atoms": 0.04}, "gap_eV": {"r²SCAN+rVV10": 1.12, "HSE06-D3(BJ)": 1.64}, "dipole_e_Å": 1.99}, {"state": "the path's end", "is": "a minimum", "energy_eV": 1.44, "lengths_Å": {"H233–H231": 0.74, "Si232–H233": 3.48, "Si18–H231": 4.65}, "stiff_vibrations_per_cm": [2104, 2138, 3010, 3017, 4396], "bonded_neighbours_Å": {"Si18": "C2 1.87, C1 1.89, C46 1.90, Si232 2.41", "H231": "H233 0.74", "Si232": "H235 1.50, H234 1.50, Si19 2.40, Si18 2.41", "H233": "H231 0.74"}, "loewdin_charges_e": {"Si18": 0.86, "H231": 0.04, "Si232": 0.16, "H233": 0.03, "mean of all atoms": 0.04}, "gap_eV": {"r²SCAN+rVV10": 3.28, "HSE06-D3(BJ)": 3.88}, "dipole_e_Å": 2.37, "other_bonds_since_the_reactants": "Si18–Si232 formed"}, {"state": "the surface after the step", "is": "a minimum", "stiff_vibrations_per_cm": [2110, 2139, 3010, 3017], "bonded_neighbours_Å": {"Si18": "C2 1.87, C1 1.89, C46 1.90, Si232 2.41", "Si232": "H235 1.50, H234 1.50, Si19 2.41, Si18 2.41"}, "loewdin_charges_e": {"Si18": 0.85, "Si232": 0.16, "mean of all atoms": 0.04}, "gap_eV": {"r²SCAN+rVV10": 3.28, "HSE06-D3(BJ)": 3.88}, "band_edges_from_the_vacuum_eV": {"r²SCAN+rVV10": {"highest_filled": -4.62, "lowest_empty": -1.34}, "HSE06-D3(BJ)": {"highest_filled": -5.02, "lowest_empty": -1.14}}, "dipole_e_Å": 2.37, "other_bonds_since_the_reactants": "Si18–Si232 formed"}, {"state": "the leaving gas", "is": "a molecule of H₂", "lengths_Å": {"H233–H231": 0.74}, "stiff_vibrations_per_cm": [4431], "bonded_neighbours_Å": {"H231": "H233 0.74", "H233": "H231 0.74"}, "loewdin_charges_e": {"H231": 0.04, "H233": 0.04, "mean of all atoms": 0.04}, "homo_lumo_gap_eV": {"r²SCAN+rVV10": 10.91, "HSE06-D3(BJ)": 11.48}}]}, "structures": {"about": "Positions in Å of the reacting groups and the atoms that hold them, with the vacuum along +z. The slab is periodic in its plane, so two bonded atoms may be printed a cell apart. The minima and saddles are r²SCAN+rVV10's.", "the path's start": "C1 1.53 9.74 13.12; C2 4.60 9.74 13.12; Si18 3.07 8.88 12.51; Si19 6.15 8.85 12.55; C46 3.07 8.87 10.63; H231 3.06 7.48 13.03; Si232 6.15 6.89 13.88; H233 4.98 5.97 13.78; H234 7.36 6.03 13.83; H235 6.11 7.46 15.26", "the saddle": "C1 1.54 9.73 13.13; C2 4.62 9.76 13.14; Si18 3.10 9.10 12.44; Si19 6.17 8.76 12.59; C46 3.08 8.87 10.64; H231 2.24 7.10 13.41; Si232 5.70 6.82 13.82; H233 3.00 6.97 13.49; H234 6.99 6.02 13.75; H235 6.00 7.62 15.09", "the path's end": "C1 1.56 9.69 13.14; C2 4.61 9.92 13.11; Si18 3.16 8.88 12.55; Si19 6.07 8.88 12.55; C46 3.09 8.87 10.65; H231 1.31 4.88 14.03; Si232 4.61 7.27 13.58; H233 2.04 4.96 14.00; H234 4.62 5.77 13.62; H235 4.61 7.69 15.02"}, "run_times": ["relaxations with the learned potential PET-MAD and D3(BJ) (235 atoms): 92 s on 8 vCPUs (AMD EPYC).", "search for the step's paths with the learned potential PET-MAD and D3(BJ) (235 atoms): 2,214 s on 16 vCPUs (AMD EPYC).", "r²SCAN+rVV10 relaxation in our DFT code, with the learned potential PET-MAD choosing the steps, 2 runs (233 to 235 atoms): 114 to 221 s each on 16 vCPUs (AMD EPYC, Intel Xeon).", "r²SCAN+rVV10 single point in our DFT code, with a search for lower electronic states, 6 runs (233 to 235 atoms): 128 to 692 s each on 16 vCPUs (AMD EPYC, Intel Xeon).", "r²SCAN+rVV10 search for saddles and their ends in our DFT code, with the learned potential PET-MAD choosing the steps (235 atoms): 8,420 s on 16 vCPUs (Intel Xeon).", "r²SCAN+rVV10 relaxation of a molecule in our DFT code, with the learned potential PET-MAD choosing the steps (2 atoms): 23 s on 8 vCPUs (AMD EPYC 9755).", "r²SCAN+rVV10 single point of a molecule in our DFT code, with a search for lower electronic states (2 atoms): 43 s on 8 vCPUs (AMD EPYC 9755).", "rev-vdW-DF2 single point of a molecule in our DFT code, with a search for lower electronic states (2 atoms): 14 s on 8 vCPUs (AMD EPYC 9755).", "RPBE single point of a molecule in our DFT code, with a search for lower electronic states (2 atoms): 7 s on 8 vCPUs (AMD EPYC 9755).", "HSE06-D3(BJ) single point of a molecule in our DFT code, with a search for lower electronic states (2 atoms): 14 s on 8 vCPUs (AMD EPYC 9755).", "rev-vdW-DF2 single point in our DFT code, with a search for lower electronic states (235 atoms): 201 s on 16 vCPUs (Intel Xeon).", "RPBE single point in our DFT code, with a search for lower electronic states (235 atoms): 66 s on 16 vCPUs (AMD EPYC).", "HSE06-D3(BJ) single point in our DFT code, with a search for lower electronic states (235 atoms): 27 s on one H200.", "rev-vdW-DF2 single points on 3 structures in our DFT code, with a search for lower electronic states (235 atoms): 420 s on 16 vCPUs (Intel Xeon).", "RPBE single points on 3 structures in our DFT code, with a search for lower electronic states (235 atoms): 1,255 s on 16 vCPUs (Intel Xeon).", "HSE06-D3(BJ) single points on 3 structures in our DFT code, with a search for lower electronic states (235 atoms): 6,562 s on 16 vCPUs (Intel Xeon).", "r²SCAN+rVV10 force constants by finite differences in our DFT code, 4 runs (233 to 235 atoms): 879 to 1,851 s each on 16 vCPUs (AMD EPYC, Intel Xeon).", "r²SCAN+rVV10 force constants by finite differences in our DFT code (2 atoms): 38 s on 8 vCPUs (AMD EPYC 9755).", "single points of a molecule or a capped cluster in HSE06-D3(BJ), ωB97M-V, r²SCAN+rVV10, in a triple-zeta basis, in our DFT code, 4 runs (45 to 47 atoms): 53 to 91 s each on 16 vCPUs (AMD EPYC, Intel Xeon).", "single points of a molecule or a capped cluster in HSE06-D3(BJ), ωB97M-V, r²SCAN+rVV10, in a triple-zeta basis, in our DFT code (2 atoms): 4 s on 8 vCPUs (AMD EPYC 9755)."]}